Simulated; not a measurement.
{"formula": "BaSe2S", "space_group": "P-42_1m", "property": "piezoelectric response", "method": {"name": "r²SCAN+rVV10, from the Berry phases and stresses of strained cells, the Born charges and the vibrations at Γ, at 0 K, with the response to a field in r²SCAN", "program": "dft", "known_error": "In our tests of r²SCAN on three crystals like wurtzite, d₃₃ was 2 to 20% from the measured one, and a soft crystal's coefficients, or those whose electrons' and atoms' parts largely cancel, can be much further off."}, "notes": ["The coefficients are the independent ones of one domain, in Voigt's notation, with x along a and y in the plane of a and b. e is for a held strain, and d for a free crystal. Both change sign in the inverted crystal.", "The remaining notes are on the crystal's structure and ground state.", "The gap in r²SCAN+rVV10 is typically 20 to 30% too narrow, by our tests."], "structure": {"cell": {"a": 7.139, "c": 4.301}, "sites": [["Ba", "2a", 0, 0, 0], ["Se", "4e", 0.1872, 0.6872, 0.4787], ["S", "2c", 0, 0.5, 0.1984]], "relaxed_in": "r²SCAN+rVV10", "starting_structure": "a calculated one from the Open Quantum Materials Database"}, "values": {"largest_longitudinal_e_C_per_m2": 0.37, "largest_longitudinal_d_pC_per_N": 6.5, "largest_shear_d_pC_per_N": 12.2, "size_of_hydrostatic_d_pC_per_N": 0.0, "largest_longitudinal_g_mV_m_per_N": 58.6, "largest_thickness_coupling_k2_percent": 1.7, "largest_shear_thickness_coupling_k2_percent": 3.3, "largest_clamped_film_e31f_C_per_m2": 0.35, "largest_harvesting_figure_GPa": 1.3, "e_C_per_m2": {"e14": -0.3, "e36": -0.35}, "d_pC_per_N": {"d14": -12.2, "d36": -9.6}, "elastic_constants_GPa": {"C11": 57.1, "C12": 34.9, "C13": 22.3, "C33": 59.5, "C44": 24.7, "C66": 36.1}}, "ground_state": {"method": "r²SCAN+rVV10", "program": "dft", "energy_above_hull_meV_per_atom": 52, "magnetic_order": "none"}, "notes_on_the_results": {"notes": ["The longitudinal e is largest in size along (x, y, z) = (0.58, 0.58, 0.58), at −0.37 C/m². Of that, −0.10 comes from the electrons with the atoms held, and −0.27 from the atoms' shifts, to which the vibration at 66 cm⁻¹ (48% Se, 40% Ba and 11% S, by kinetic energy) gives −0.17.", "A plate's most nearly longitudinal thickness vibration has a coupling k² of up to 1.7%, with the plate's normal along (x, y, z) = (0.54, 0.54, 0.64). Along it, the static permittivity with the cell held is 12.0, and the stiffness against stretching is 73 GPa. A shear thickness vibration's k² is up to 3.3%, with the normal along (x, y, z) = (0.65, 0.00, 0.76). Its motion is along (x, y, z) = (0.00, 1.00, 0.00), with an e of 0.32 C/m² in size and a stiffness at zero field of 29.5 GPa. The static permittivity along that normal is 11.6.", "In a film that its substrate holds in the plane, the transverse coefficient e₃₁,f, which is the charge on its faces for a stretch in the plane, is up to 0.35 C/m² in size, with the film's normal along c. With that normal, e₃₁,f is −0.35 C/m² for a stretch along (x, y, z) = (0.71, 0.71, 0.00), against +0.35 for one across that. Of the −0.35, −0.07 comes from the electrons with the atoms held, and −0.28 from the atoms' shifts, to which the vibration at 104 cm⁻¹ (57% Ba, 31% Se and 11% S, by kinetic energy) gives −0.30. The harvesting figure e₃₁,f²/ε is up to 1.3 GPa, with the normal along c, where the film's relative permittivity is 10.4.", "In size, the largest longitudinal d is 6.5 pC/N, along (x, y, z) = (0.58, 0.58, 0.58). The largest voltage coefficient g of a plate with electrodes on its faces, which is d over the free crystal's permittivity, both along its normal, is 58.6 mV m/N, along (x, y, z) = (0.56, 0.56, 0.61). The largest shear coefficient of any cut is 12.2 pC/N in size, with the field along a, and the shear in the plane normal to the field. The crystal isn't polar, so an equal pressure on all sides gives no polarisation."]}, "run_times": {"this_property": ["r²SCAN+rVV10 finite-difference Γ-point phonons with their ground state (8 atoms, 90 k-points): 35 s on 16 vCPUs (AMD EPYC).", "r²SCAN DFPT permittivity and Born charges with their ground state (8 atoms, 90 k-points, further k-points of its own for the field's response): 25 s on 16 vCPUs (AMD EPYC).", "r²SCAN+rVV10 single point with Berry-phase polarisation, 5 runs (8 atoms, 200 k-points): 18 to 31 s each on 4 vCPUs (AMD EPYC), summing to 1.9 min.", "Together these used 24 vCPU-minutes."]}}